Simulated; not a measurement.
{"formula": "ScSbSe3", "space_group": "P2_1/m", "property": "point defect", "of": {"defect": "Mg on Sc's site"}, "method": {"name": "HSE06 supercell at one k-point, with the atoms held where r²SCAN+rVV10 left them after a search in PBEsol, and corrected for its size", "program": "VASP 6.6.1, with our DFT code for the band gap and the permittivities, and pydefect 0.10.1 for the correction", "known_error": "Only two deep acceptors' levels were checked, which were 0.06 and 0.13 eV deeper than measured."}, "notes": ["Charges from +1 to −1 were calculated, in a supercell of 50 atoms whose images lie 10.5 Å apart. There, at one mean-value k-point, away from Γ, VASP relaxed eight defect structures with PBEsol, and then, with r²SCAN+rVV10, the best at each charge that the defect held. A relaxation stops, often at its first step in the second functional, once it is predicted to gain under 4 meV more in the first or 8 meV in the second, and that gain is counted. One that runs out of steps may have up to 50 meV left. The size correction (after Kumagai and Oba) uses a static permittivity of 8 to 26 by axis.", "Only the nearest neighbours are listed, so longer bonds may be left out.", "A shallow level's depth isn't the hybrid's own, since the model takes its mass and permittivity from the study in r²SCAN.", "The remaining notes are on the crystal's structure and ground state.", "Without spin–orbit coupling, a narrow gap in r²SCAN+rVV10 of a compound of Sb, Te, Hg or Tl can be too wide as well as too narrow."], "caution": "Some of these results are doubtful; see the notes after them.", "structure": {"cell": {"a": 7.007, "b": 3.888, "c": 9.657, "beta": 89.94}, "sites": [["Sc", "2e", 0.0688, 0.25, 0.326], ["Sb", "2e", 0.4195, 0.25, 0.7017], ["Se", "2e", 0.0876, 0.25, 0.8323], ["Se", "2e", 0.397, 0.25, 0.1587], ["Se", "2e", 0.7772, 0.25, 0.5095]], "relaxed_in": "r²SCAN+rVV10", "starting_structure": "a calculated one from the Alexandria database"}, "values": {"host_band_gap_eV": 1.13, "stable_charges": [0, -1], "transition_levels": [{"charges": "0/-1", "above_valence_band_eV": 0.03, "below_conduction_band_eV": 1.1, "kind": "shallow acceptor"}]}, "ground_state": {"method": "r²SCAN+rVV10", "program": "our DFT code", "energy_above_hull_meV_per_atom": 27, "magnetic_order": "none"}, "notes_on_the_results": {"notes": ["VASP then ran HSE06 on two of the defect's structures and on the perfect cell, with the atoms held. Those are the states that were stable in r²SCAN or might become so, and the hybrid hasn't tested any other charge. The valence-band top is the perfect cell's highest level, moved by r²SCAN's step from its k-point to the true top, and the gap of 1.1 eV is HSE06's by our DFT code. These values leave out spin–orbit coupling, which narrows the ground state's gap by 0.04 eV.", "As the Fermi level rises through the gap, the defect's charge goes from 0 to −1. (0/−1) is shallow: no deeper state of its hole was found, and a hydrogen-like model with a calculated band mass of 0.59 free-electron masses binds it by roughly 0.028 eV. No positive state was found to be stable in the gap.", "Counting from the valence-band top, the study from r²SCAN+rVV10's energies, in the same gap, has (0/−1) shallow, about 0.028 eV from the valence-band top by a hydrogen-like model.", "At a charge of −1, it has 6 Se at 2.70 to 2.82 Å, where Sc had 6 Se at 2.70 to 2.81 Å.", "In HSE06 some of the charge is in a band at a charge of 0, so that state is left out.", "These further numbers aren't settled. A state at a charge of 0 isn't counted, since some of the charge is in a band. If it is counted, then by HSE06's own states, at 0 and −1, (0/−1) lies 0.10 eV inside the valence band. The energy of so spread a hole depends on the cell. At its one k-point, the perfect crystal's highest filled level lies 0.36 eV below the valence-band top, and the hole gains up to 0.10 eV by exchange with itself."]}, "run_times": {"this_property": ["Our DFT code, r²SCAN single point, 2 runs (10 atoms): 7 s (36 k-points) and 13 s (144 k-points) on 4 vCPUs (AMD EPYC).", "Our DFT code, r²SCAN single point with band energies (10 atoms, 96 k-points, bands at 139 k-points): 12 s on 16 vCPUs (AMD EPYC).", "Our DFT code, r²SCAN single point with band energies, 2 runs (10 atoms): 13 s (72 k-points, bands at 4 k-points) and 18 s (96 k-points, bands at 40 k-points) on 4 vCPUs (AMD EPYC).", "Our DFT code, HSE06 single point with band energies (10 atoms, 72 k-points, bands at 2 k-points): 2.9 min on 16 vCPUs (AMD EPYC).", "Our DFT code, r²SCAN DFPT Γ-point phonons, permittivity and Born charges with their ground state (10 atoms, 96 k-points, further k-points of its own for the field's response): 82 s on 16 vCPUs (AMD EPYC).", "pydefect, finite-size charge corrections, 8 runs: 2 to 3 s each on 4 vCPUs, summing to 20 s.", "Its runs, timed or not, include those on the perfect crystal, and the semilocal search for the defect's structures."]}}